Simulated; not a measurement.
{"formula": "MoN", "space_group": "P6_3mc", "property": "the elastic constants, and the bulk, shear and Young's moduli", "method": {"name": "small strains, starting from the crystal as relaxed in r²SCAN+rVV10", "program": "our DFT code", "run_in": "r²SCAN+rVV10", "as_run": ["Our DFT code strained the relaxed crystal, in r²SCAN+rVV10."], "in_general": "The cell is strained slightly along each independent direction, its atoms are relaxed, and the elastic constants are read from the stresses, in the ground state's own method and magnetic order. The moduli are Hill's means for a dense polycrystal at 0 K. They say how a perfect crystal gives at first, and nothing of when it yields or breaks. Our DFT code, VASP or ABINIT gives the forces and stresses, and our own scripts fit the constants to them. Outside our DFT code they also relax the atoms, and they correct VASP's stress for its cutoff."}, "notes": ["Our DFT code strained the relaxed crystal, in r²SCAN+rVV10."], "caution": "Some of these results are doubtful; see the notes after them.", "values": {"bulk_modulus_in_GPa": 367, "shear_modulus_in_GPa": 208, "Young's_modulus_in_GPa": 525}, "structure": {"cell": {"a": 5.722, "c": 5.633}, "sites": [["Mo", "2a", 0, 0, 0], ["Mo", "6c", 0.4862, 0.5138, 0.0061], ["N", "2b", "1/3", "2/3", 0.7308], ["N", "6c", 0.1665, 0.8335, 0.2626]], "relaxed_in": "r²SCAN+rVV10", "starting_structure": "a measured one from the Crystallography Open Database"}, "notes_on_the_results": {"notes": ["Elastic constants in GPa (atoms relaxed under strains of about 2%, x along a and y in the plane of a and b): C₁₁ = 563, C₁₂ = 254, C₁₃ = 230, C₃₃ = 768, C₄₄ = 263.", "A polycrystal, by Hill's mean: bulk modulus 367 GPa, shear modulus 208 GPa, Young's modulus 525 GPa, Poisson's ratio 0.26.", "A strain moves atoms by up to 0.12 Å, so a constant may depend on the strain's size."]}, "run_times": {"this_calculation": ["Our DFT code, r²SCAN+rVV10 relaxation in a fixed cell for the elastic constants, 11 runs (16 atoms, 12×12×12 k-mesh): from 41 s (4 steps) to 15 min (10 steps) on 16 vCPUs, summing to 58 min.", "Our DFT code, r²SCAN+rVV10 single point for the elastic constants (16 atoms, 12×12×12 k-mesh): 13 s on 16 vCPUs (AMD EPYC).", "Together these used 16 vCPU-hours."]}}